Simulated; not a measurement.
{"formula": "Zr5Pt3", "space_group": "P6_3/mcm", "property": "surface energy and work function", "of": {"face": "(0 0 0 1)", "termination": "half a plane of Zr, with Zr3Pt3 at 1.34 Å beneath it as cut"}, "method": {"name": "r²SCAN on a slab", "program": "dft", "known_error": "In our r²SCAN tests, work functions were 0.2 eV too low on average and up to 0.7 (37 faces of 16 crystals), and five elements' mean surface energies within 21% of measurement; compounds' are untested."}, "notes": ["The surface stress is rough: in our test on one face of a metal, it went from 0.8 to 1.9 N/m with the mesh and the thickness.", "The cut leaves half of one plane on each side, and a face that ends in a whole plane can have very different values.", "The cut breaks 23.6 Zr–Zr (2.69 to 3.45 Å), 20.2 Zr–Pt (2.87 to 2.96 Å) and 5.1 Pt–Pt (3.19 Å) bonds per nm², for the two new faces together.", "The slab is bare and stoichiometric. A learned potential (PET-OMat) chose its cut and starting positions, from which r²SCAN relaxed it. A reconstruction may have been missed, and no other thickness was tried.", "The values leave out spin–orbit coupling."], "values": {"surface_energy_J_per_m2": 1.66, "work_function_eV": 3.59, "tensile_surface_stress_averaged_over_directions_N_per_m": 1.8, "outer_atoms_move_out_from_slab_middle_A": {"Zr": -0.01}}, "structure": {"cell": {"a": 8.274, "c": 5.371}, "sites": [["Zr", "4d", "1/3", "2/3", 0], ["Zr", "6g", 0.2468, 0, 0.25], ["Pt", "6g", 0.6039, 0, 0.25]], "relaxed_in": "r²SCAN", "starting_structure": "a calculated one from the Materials Project", "slab": {"atoms": 64, "thickness_A": 10.7, "surface_cell": {"a": 8.27, "b": 14.33, "gamma": 90.0}}}, "ground_state": {"method": "r²SCAN", "program": "dft", "energy_above_hull_meV_per_atom": 16, "magnetic_order": "none"}, "notes_on_the_results": {"notes": ["Another cut of this face gives 1.66 J/m², as the mean of its two sides."]}, "run_times": {"this_property": ["The learned potential PET-OMat, first guess at the structure, which DFT may not use (16 atoms): 7 s on 4 vCPUs (Intel Xeon).", "The learned potential PET-OMat, screening and relaxations of candidate slabs, 3 runs (at most 112 atoms): from 58 s (1 face) to 4.7 min (11 faces) on 16 vCPUs (AMD EPYC), summing to 7.8 min.", "r²SCAN relaxation in a fixed cell, 5 runs (cell with vacuum): from 44 s (32 atoms, 25 k-points, 6 steps) to 12 min (96 atoms, 15 k-points, 9 steps) on 16 vCPUs (AMD EPYC), summing to 18 min.", "r²SCAN single point, 10 runs: from 16 s (16 atoms, 637 k-points) to 4.9 min (96 atoms, 28 k-points, cell with vacuum) on 16 vCPUs (AMD EPYC), summing to 14 min.", "Together these used 11 vCPU-hours.", "These runs were for 5 cuts of its faces together."]}}